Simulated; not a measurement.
{"formula": "RbAg3ZrS4", "space_group": "P-43m", "property": "relaxed structure and formation energy", "method": {"name": "r²SCAN+rVV10", "program": "dft"}, "notes": ["A learned potential took the relaxation's first steps, and DFT finished it. No distortion of lower symmetry was looked for, except any that an order of spins or orbitals brings, so the crystal may be unstable against one.", "The hull is built from a list of measured and predicted phases of these elements, in the same method. Most of those were relaxed by a learned potential and then loosely by DFT, which in a few left the potential's cell as it was.", "In our tests the cohesive energies of 22 transition metals missed by 0.4 eV per atom on average, and a compound carries its elements' errors in proportion.", "The formation energy is relative to bcc Rb, fcc Ag, ω-Zr (lower in r²SCAN+rVV10 than its usual form) and orthorhombic S₈.", "Our list of phases has no other structure of this formula, so none was compared.", "r²SCAN+rVV10 puts Cu's and Ag's filled d levels too high, so such a compound's gap is typically 0.6 to 1.1 eV too narrow, and can close."], "structure": {"cell": {"a": 6.303}, "sites": [["Rb", "1a", 0, 0, 0], ["Ag", "3c", 0, 0.5, 0.5], ["Zr", "1b", 0.5, 0.5, 0.5], ["S", "4e", 0.2801, 0.2801, 0.2801]], "relaxed_in": "r²SCAN+rVV10", "before_relaxation": {"source": "a calculated one from the Open Quantum Materials Database", "space_group": "P-43m", "cell": {"a": 6.37}, "sites": [["Rb", "1a", 0, 0, 0], ["Ag", "3c", 0, 0.5, 0.5], ["Zr", "1b", 0.5, 0.5, 0.5], ["S", "4e", 0.2804, 0.2804, 0.2804]]}}, "values": {"formation_energy_eV_per_atom": -0.87, "energy_above_hull_meV_per_atom": 93, "cohesive_energy_eV_per_atom": 4.05, "band_gap_eV": 1.61, "gap_is_direct": false, "least_direct_gap_eV": 2.26, "density_g_per_cm3": 4.17, "volume_Å3_per_atom": 27.82, "magnetic_order": "none", "dimensions_of_bonding": 3, "is_polar": false, "nearest_neighbours_Å": {"Zr–S": 2.4, "Ag–S": 2.64, "Rb–S": 3.06}, "neighbours": {"Rb": "4 S at 3.06 Å [RbS₄ tetrahedron]", "Ag": "4 S at 2.64 Å and 2 Zr at 3.15 Å [AgS₄ tetrahedron, angles 96 to 117°]", "Zr": "4 S at 2.40 Å and 6 Ag at 3.15 Å [ZrS₄ tetrahedron]", "S": "1 Zr at 2.40 Å, 3 Ag at 2.64 Å and 1 Rb at 3.06 Å"}, "lowest_mixture_of_other_formulas": [{"formula": "RbAgZrS3", "space_group": "P2_1/m", "share_of_atoms": 0.667, "formation_energy_eV_per_atom": -1.392, "structure_is_from": "Alexandria"}, {"formula": "Ag2S", "space_group": "P2_1/c", "share_of_atoms": 0.333, "formation_energy_eV_per_atom": -0.107, "structure_is_from": "the Materials Project"}], "energy_above_that_mixture_meV_per_atom": 93}, "notes_on_the_results": {"notes": ["Through its 4 S, Ag shares edges with 2 Zr, and corners with 8 Ag (Ag–S–Ag 115°). Through its 4 S, Zr shares edges with 6 Ag. That count leaves out Rb.", "No moments survive from a start with parallel spins.", "The band gap is indirect, from R to Γ. The least direct gap lies at Γ."], "on_the_method": {"known_error": "On compounds with a large volume per atom in our tests, it missed measured formation enthalpies by 0.06 eV per atom and volumes by 1.7% on average. Its competing phases and elements may have used any of our builds. Put on one zero, their energies agreed within 0.13 meV per atom in nine of ten, but about one magnetic run in fifty ended in another state."}}, "run_times": {"relaxation_and_ground_state": ["The learned potential PET-MAD, first guess at the structure, which DFT may not use (9 atoms): 9 s on 4 vCPUs (AMD EPYC).", "r²SCAN+rVV10 single point, 2 runs (9 atoms): 12 s (256 k-points) and 14 s (32 k-points, spin-polarised) on 4 vCPUs (Intel Xeon).", "r²SCAN+rVV10 relaxation (9 atoms, 32 k-points, 5 steps): 15 s on 4 vCPUs (Intel Xeon).", "r²SCAN+rVV10 single point with band energies, 2 runs (9 atoms, 54 k-points): 11 s (bands at 4 k-points) and 12 s (bands at 19 k-points) on 4 vCPUs (Intel Xeon).", "Together these used 4.9 vCPU-minutes."]}}